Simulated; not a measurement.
{"formula": "Mo5B3", "space_group": "I4/mcm", "property": "plasma frequency and Fermi velocity", "method": {"name": "r²SCAN", "program": "The DFT code and BoltzTraP2 26.3.1", "known_error": "In our tests on 28 metals, its plasma frequencies missed the measured ones by 13% in the median and were mostly too high, most of all in the magnets Fe and FeSn, at 1.7 and 2.6 times the measured."}, "notes": ["BoltzTraP2 interpolated the bands from 5169 irreducible k-points. The sums over the Fermi surface are at 300 K, without spin–orbit coupling. The plasma frequency is Drude's, unscreened. All electrons are taken to have one mean free path λ, which isn't calculated. Correlations that make electrons heavier are left out."], "values": {"plasma_frequency_eV": 5.58, "rms_fermi_velocity_1e5_m_per_s": 5.4, "resistivity_times_mean_free_path_1e-16_ohm_m2": 8.98, "lowest_plasma_frequency_eV": 5.37, "highest_plasma_frequency_eV": 5.96, "resistivity_times_mean_free_path_along_best_axis_1e-16_ohm_m2": 8.2, "resistivity_times_mean_free_path_along_worst_axis_1e-16_ohm_m2": 9.43}, "structure": {"cell": {"a": 5.882, "c": 10.863}, "sites": [["Mo", "4c", 0, 0, 0], ["Mo", "16l", 0.1685, 0.6685, 0.1453], ["B", "4a", 0, 0, 0.25], ["B", "8h", 0.383, 0.883, 0]], "relaxed_in": "r²SCAN", "starting_structure": "a calculated one from the Open Quantum Materials Database"}, "ground_state": {"method": "r²SCAN", "program": "dft", "energy_above_hull_meV_per_atom": 24, "magnetic_order": "none"}, "notes_on_the_results": {"notes": ["The plasma frequency is 5.37 eV in the ab plane and 5.96 along c, with a root mean square of 5.58.", "The resistivity times λ is 9.43 × 10⁻¹⁶ Ω m² in the ab plane and 8.20 along c, with a harmonic mean of 8.98."]}, "run_times": {"this_property": ["r²SCAN single point with band energies, 16 runs (16 atoms, 245 k-points): from 7 s (bands at 50 k-points) to 45 s (bands at 1,034 k-points) on 16 vCPUs, summing to 6.1 min.", "BoltzTraP2, band interpolation and Boltzmann transport, 5 runs (16 atoms, 11 bands): from 6 s (50 irreducible k-points) to 30 s (1,881 irreducible k-points) on 4 vCPUs, summing to 64 s.", "BoltzTraP2, band interpolation and Boltzmann transport (16 atoms, 11 bands, 5,169 irreducible k-points): 2.4 min on 32 vCPUs (AMD EPYC).", "Together these used 2.9 vCPU-hours."]}}